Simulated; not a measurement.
{"property": "core-level binding energies and their shifts (XPS)", "surface": "bare Co(0001)", "species": "What this step leaves on the surface.", "step": "Dissociative adsorption, on bare Co(0001): BH₃ monomer dissociates at its bond to H", "equation": "BH₃ → BH₂* + H*", "notation": "A star marks what is bound to the surface. BH₃ arrives as a monomer. Such compounds can form dimers or chains, and the energies leave out what it takes to part those.", "molecules": ["BH₃, borane"], "structure_from": "r²SCAN+rVV10 in our DFT code relaxed it, after a search with a learned potential. In that functional the step's energy is -2.40 eV, where a negative one is downhill. That doesn't show that the step occurs, and the product may have lower forms.", "series": ["Core levels after a step on several surfaces: BH₃ monomer dissociates at its bond to H, changing the surface", "Core levels after a step on bare Co(0001): BL₃ dissociates at its bond to L, changing the ligand L"], "slab": "The slab was cut from the bulk crystal, with 4 atomic layers. The lowest 2 are held at the bulk's places. Here its cell has 64 Co, B and 3 H in all, on 0.84 nm², which makes 1.19 of the added species per nm².", "definition": "A binding energy is the energy that takes one electron out of that atom's core shell, with the other electrons relaxed and the nuclei held, as in the main line of an X-ray photoelectron spectrum (XPS). It counts from the Fermi level. For a shift from a gas, the clean face's work function is added. A shift is this line less the other, so that a positive one is a higher binding energy. Its initial-state part is the change in the depth of the shell's Kohn–Sham level without a hole, and its final-state part is the rest, which is negative where the hole is better screened. Satellites, multiplets and vibrations are left out.", "method": "Plane-wave PAW DFT in VASP 6.6.1, in r²SCAN, RPBE and PBEsol, all on that one structure, with a cutoff of 450 eV, real-space projectors, Gaussian smearing of 0.15 eV, a shifted 3×3 mesh, and the Coulomb kernel cut off across the vacuum. The PAW files are Co, B and H. Each energy is the difference of two self-consistent total energies, with and without the hole (ΔSCF). The hole is spherical and has no spin, and the rest of the core is frozen. The runs are spin-polarised, with a free moment. The electron goes to the Fermi level. Our own classical correction, for a charge and its mirror image with the calculated dipole, takes out the repulsion of the hole's periodic images. Charges are Bader's, from critic2, and count the hole's own. They're only a rough guide to a shift, since a hole makes its atom's basin swell, and the border between two atoms of one element moves easily. So a species' gain of Bader electrons overstates what the hole draws from the slab, most of all where its atom is bonded to the surface. A bond here is a distance within about 0.4 Å of the sum of two covalent radii.", "scale": "The calculation gives only differences, so each functional is made to match one measured line of each element, which no shift depends on: B 1s at 199.98 eV in BCl3 gas (as given by Beach, 1985); Co 2p3/2 at 778.06 eV from the Fermi level in CoTe₂ (as given by Shelke et al., 2025).", "known_errors": "Our lab check was on faces of metals, clean and with atoms or small molecules. r²SCAN missed 19 measured shifts of the substrate's own top atoms by 0.07 eV on average, or 20% of their mean size (RPBE by 0.06 eV and PBEsol by 0.06 eV), and by 0.1 at most, and had the right sign in 15 of the 15 of 0.2 eV or more. It missed 34 binding energies by 0.20 eV on average, or 0.05% (RPBE by 0.26 eV and PBEsol by 0.27 eV), and by 0.7 at most. In a change of those from one species or surface to another it missed by 0.29 eV, or 23% of the changes' mean size. That met our own marks. It had no case like this one, with such a species on this sort of substrate, so these values' errors may be larger. The scale of Co is set in a metallic crystal, and carries over to other materials less well. On such scales r²SCAN's binding energies of gases were off from measurements by -0.1 to +0.1 eV for Sn, -1.2 to -0.3 eV for Ti, -1.1 to -0.3 eV for Cr, +0.3 to +0.4 eV for Fe and +0.2 to +0.9 eV for Co (at most 0.3%), and no other element was tested. A distance between such a line and another element's has that error too, and shifts between like compounds should be surer. On the molecules by which we chose the PAW files, r²SCAN's shifts differed on average from those of all-electron PySCF, whose whole core relaxes, by 0.10 eV for B (3%; 5 molecules; 0.12 eV in the final-state part alone) and 0.04 eV for Co (5%; 2 molecules; 0.17 eV in the final-state part alone). In tests on Al, Cu or Ru, a line moved by 0.02 eV on average and 0.07 at most with the holes twice as far apart, at the same coverage (6 holes, in PBEsol); by 0.01 eV on average and 0.02 at most with a finer k-mesh (6 holes, in PBEsol); by 0.04 eV on average and 0.14 at most with a cutoff of 600 eV and exact projectors (6 holes, in r²SCAN). At the top of a tall species the holes' distance moved one by 0.11 eV. No thicker slab of a metal was tested. No shift of a surface species from a free molecule was checked against measurements, and such a one also has the error of the face's vacuum level. The lines are for this coverage, and include the field of the species in the other cells. In three PBEsol tests outside metals, a quarter of the coverage moved a line by 0.14 to 0.37 eV, or 14 to 27% of the species' change to the vacuum level. A line also depends on its structure: bonds 0.02 Å shorter moved one molecule's Hf 4f by 0.22 eV.", "substrate": {"about": "Its own lines are of a hole in a supercell of 36 atoms of the bulk crystal, at the slab's calculated lattice. The scales' crystals have lattices of their own, so even a pure metal's line can differ a little from the one that sets its scale.", "binding_energy_eV": {"Co 2p3/2": {"r²SCAN": 778.42, "RPBE": 778.29, "PBEsol": 778.35}}, "clean_face's_work_function_eV": {"r²SCAN": 5.01, "RPBE": 4.78, "PBEsol": 5.1}, "work_function_with_the_species_in_r²SCAN_eV": 4.97}, "lines": [{"line": "B 1s", "atom": "B1", "which_is": "B in BH2, bonded to 2 H, and to 3 Co of the surface", "atoms_like_it_with_itself": 1, "bond_lengths_ang": {"H": [1.19, 1.33], "surface Co": [1.93, 2.11, 2.13]}, "height_over_the_clean_face's_outermost_heavy_atom_ang": 1.5, "binding_energy_eV": {"r²SCAN": 188.03, "RPBE": 188.47, "PBEsol": 188.42}, "shifts": [{"from": "free BH3's B bonded to 3 H", "eV": {"r²SCAN": -4.79, "RPBE": -4.97, "PBEsol": -4.67}, "initial-state_part_in_r²SCAN_eV": 0.57, "final-state_part_in_r²SCAN_eV": -5.36}], "in_r²SCAN": {"bader_charge_without_and_with_the_hole_e": [0.81, -0.61], "species'_gain_of_bader_electrons_with_the_hole": 1.32, "correction_for_the_hole's_images_already_included_eV": 0.0}}, {"line": "Co 2p3/2", "atom": "Co2", "which_is": "surface Co bonded to H and 9 Co, and to B of the species", "atoms_like_it_with_itself": 2, "bond_lengths_ang": {"H": [1.74], "Co": "2.44 to 2.50", "species B": [2.13]}, "height_over_the_clean_face's_outermost_heavy_atom_ang": 0.1, "doubt": "The atom has a moment, so its measured line is split by the hole's spin, and this is only about the mean of those parts.", "binding_energy_eV": {"r²SCAN": 778.37, "RPBE": 778.2, "PBEsol": 778.23}, "shifts": [{"from": "the substrate's own line", "eV": {"r²SCAN": -0.05, "RPBE": -0.09, "PBEsol": -0.12}, "initial-state_part_in_r²SCAN_eV": -0.09, "final-state_part_in_r²SCAN_eV": 0.04}], "in_r²SCAN": {"bader_charge_without_and_with_the_hole_e": [0.07, -0.04], "moment_without_and_with_the_hole_muB": [1.63, 0.32], "range_of_the_like_atoms'_initial-state_shifts_from_this_one_eV": [0.0, 0.13], "correction_for_the_hole's_images_already_included_eV": 0.0}}, {"line": "Co 2p3/2", "atom": "Co3", "which_is": "surface Co bonded to H and 9 Co", "atoms_like_it_with_itself": 2, "bond_lengths_ang": {"H": [1.75], "Co": "2.42 to 2.48"}, "height_over_the_clean_face's_outermost_heavy_atom_ang": 0.0, "doubt": "The atom has a moment, so its measured line is split by the hole's spin, and this is only about the mean of those parts.", "binding_energy_eV": {"r²SCAN": 778.37, "RPBE": 778.16, "PBEsol": 778.2}, "shifts": [{"from": "the substrate's own line", "eV": {"r²SCAN": -0.04, "RPBE": -0.13, "PBEsol": -0.15}, "initial-state_part_in_r²SCAN_eV": -0.07, "final-state_part_in_r²SCAN_eV": 0.03}], "in_r²SCAN": {"bader_charge_without_and_with_the_hole_e": [0.06, -0.06], "moment_without_and_with_the_hole_muB": [1.82, 0.48], "correction_for_the_hole's_images_already_included_eV": 0.0}}, {"line": "Co 2p3/2", "atom": "Co4", "which_is": "surface Co bonded to 9 Co, and to B of the species", "atoms_like_it_with_itself": 1, "bond_lengths_ang": {"Co": "2.42 to 2.51", "species B": [2.11]}, "height_over_the_clean_face's_outermost_heavy_atom_ang": 0.0, "doubt": "The atom has a moment, so its measured line is split by the hole's spin, and this is only about the mean of those parts.", "binding_energy_eV": {"r²SCAN": 778.38, "RPBE": 778.21, "PBEsol": 778.24}, "shifts": [{"from": "the substrate's own line", "eV": {"r²SCAN": -0.04, "RPBE": -0.08, "PBEsol": -0.11}, "initial-state_part_in_r²SCAN_eV": -0.07, "final-state_part_in_r²SCAN_eV": 0.03}], "in_r²SCAN": {"bader_charge_without_and_with_the_hole_e": [-0.01, -0.11], "moment_without_and_with_the_hole_muB": [1.71, 0.4], "correction_for_the_hole's_images_already_included_eV": 0.0}}], "agreement_of_the_functionals": {"shifts_whose_sign_they_agree_on": 1, "shifts_whose_sign_they_disagree_on": 0, "other_shifts_within_0.1_eV_of_zero_in_one_or_more": 3, "their_mean_span": "0.14 eV, or 11% of the shifts' mean size"}, "clean_face's_top_atoms'_binding_energies_in_r²SCAN_eV": ["Co bonded to 9 Co, 0.0 Å deep: 778.28", "Co bonded to 12 Co, 1.9 Å deep: 778.47"], "structure": {"about": "In Å, with z along the outward normal. The atoms with lines are numbered, and the rest of the species and the slab's nearest atoms follow.", "cell_ang": [[9.853, 0.0, 0.0], [-4.927, 8.533, 0.0], [0.0, 0.0, 19.0]], "atoms": ["B1 0.00 0.00 0.00", "Co2 -1.27 0.91 -1.45", "Co3 -2.51 3.04 -1.51", "Co4 1.17 0.92 -1.49", "H 0.07 0.49 1.09", "H -0.05 -1.32 0.16", "Co -0.06 -1.26 -1.46", "H -2.51 1.63 -0.47", "Co -1.29 3.75 -3.47", "Co 1.17 -0.52 -3.45", "Co -0.06 1.61 -3.46", "Co -3.75 3.74 -3.47", "Co -2.52 1.61 -3.47", "Co 2.41 1.61 -3.47", "Co -1.28 -0.51 -3.44", "Co -0.04 3.05 -1.56", "Co 2.41 3.03 -1.56", "Co -1.29 5.17 -1.56", "Co -3.74 0.90 -1.51", "Co -3.74 5.16 -1.57", "Co 3.64 0.91 -1.56", "Co -4.99 3.04 -1.55", "Co 2.43 -1.22 -1.54", "Co -2.53 -1.24 -1.54", "Co -1.29 -3.37 -1.56", "Co -2.52 5.88 -3.48", "Co 1.17 3.75 -3.48", "Co 4.88 1.61 -3.47", "Co 3.64 -0.52 -3.48", "Co -3.75 -0.51 -3.47"]}, "run_times": ["the ground state of a slab in VASP, in PBEsol and then RPBE and then r²SCAN (68 atoms): 4,237 s on 16 vCPUs (Intel Xeon).", "a core hole of a slab in VASP, in PBEsol and then RPBE and then r²SCAN, 4 runs (68 atoms): 3,651 to 6,348 s each on 16 vCPUs (AMD EPYC, Intel Xeon)."]}